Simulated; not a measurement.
{"formula": "RuNbO4", "space_group": "I4_1md", "property": "phonon spectrum", "method": {"name": "harmonic phonons by finite displacements in r²SCAN", "program": "The DFT code for the forces and phonopy 4.13 for the interpolation, with our own scripts for the force constants and sums", "known_error": "In our tests on crystals that r²SCAN makes magnetic metals, the highest optical frequency at Γ, without any longitudinal shift, was typically 4% from the measured one and at worst 19% (12 crystals), but it gave a stable ferromagnet (hcp Co) a large imaginary mode in two programs."}, "notes": ["The force constants are from frozen waves at 4 distinct wavevectors, on a superlattice that is at least 11 Å across.", "The electrons are smeared by 0.15 eV, which weakens any anomaly that comes from the Fermi surface.", "The sums over the modes are given whether or not the crystal survives to each temperature, and leave out anharmonicity, thermal expansion, the electrons' part and the spins' part.", "The k-points can move a metal's low modes far: in our tests a denser mesh raised one by half in one metal, and made a large imaginary one real in another.", "The spectrum is that of this magnetic state, and weak moments that the real metal lacks could hide an instability.", "An instability that the Fermi surface causes between the calculated wavevectors could be missed, as could a weak one to a uniform strain.", "The Debye temperature is that of a Debye spectrum with the same mean frequency, and can lie far from the usual one, which rests on the sound waves.", "The dispersion's lines are in the reciprocal axes of the conventional cell, and run from Γ up to the wave that doubles the primitive cell. A point with * is interpolated, which is least sure for the lowest branches, and can make a real mode imaginary.", "Wavevectors q are in the reciprocal axes of the conventional cell.", "The remaining notes are on the crystal's structure and ground state.", "Without a U, r²SCAN can turn an insulating oxide or halide with moments into a metal.", "r²SCAN can give a metal moments that are too large, or that the real one lacks, and can choose the wrong order."], "caution": "Some of these results are doubtful; see the notes after them.", "structure": {"cell": {"a": 6.793, "c": 5.811}, "sites": [["Ru", "4a", 0, 0, 0], ["Nb", "4a", 0, 0, 0.4724], ["O", "8b", 0, 0.2008, 0.7389], ["O", "8b", 0, 0.2126, 0.2523]], "relaxed_in": "r²SCAN", "starting_structure": "a calculated one from the Alexandria database"}, "values": {"has_imaginary_modes": false, "highest_frequency_cm-1": 798, "optical_frequencies_at_gamma_cm-1": [126, 129, 129, 178, 190, 190, 226, 253, 253, 271, 296, 299, 321, 321, 336, 336, 351, 405, 463, 463, 477, 484, 484, 494, 494, 518, 548, 589, 661, 713, 713, 774, 798], "frequencies_at_zone_boundary_cm-1": {"q = (0, 0, 1)": [59, 59, 135, 135, 170, 170, 205, 205, 252, 252, 260, 260, 286, 286, 302, 302, 317, 317, 371, 371, 452, 452, 459, 459, 468, 468, 491, 491, 537, 537, 614, 614, 712, 712, 787, 787], "q = (1/2, 0, 1/2)": [77, 105, 135, 146, 177, 197, 202, 223, 227, 232, 239, 255, 276, 278, 285, 300, 328, 345, 351, 379, 397, 433, 447, 457, 485, 494, 506, 508, 516, 533, 600, 623, 722, 740, 767, 790], "q = (1/2, 1/2, 0)": [97, 97, 129, 129, 176, 176, 204, 204, 230, 230, 261, 261, 281, 281, 306, 306, 325, 325, 373, 373, 416, 416, 469, 469, 494, 494, 501, 501, 529, 529, 603, 603, 754, 754, 773, 773]}, "dispersion_cm-1": {"(ζ, 0, 0)": {"ζ = 0": [0, 0, 0, 126, 129, 129, 178, 190, 190, 226, 253, 253, 271, 296, 299, 321, 321, 336, 336, 351, 405, 463, 463, 477, 484, 484, 494, 494, 518, 548, 589, 661, 713, 713, 774, 798], "ζ = 1/2*": [45, 83, 110, 149, 164, 182, 189, 199, 209, 240, 251, 274, 288, 294, 299, 302, 316, 335, 346, 388, 394, 456, 458, 473, 474, 493, 498, 504, 524, 535, 592, 630, 714, 754, 769, 788], "ζ = 1": [59, 59, 135, 135, 170, 170, 205, 205, 252, 252, 260, 260, 286, 286, 302, 302, 317, 317, 371, 371, 452, 452, 459, 459, 468, 468, 491, 491, 537, 537, 614, 614, 712, 712, 787, 787]}, "(ζ, ζ, 0)": {"ζ = 0": [0, 0, 0, 126, 129, 129, 178, 190, 190, 226, 253, 253, 271, 296, 299, 321, 321, 336, 336, 351, 405, 463, 463, 477, 484, 484, 494, 494, 518, 548, 589, 661, 713, 713, 774, 798], "ζ = 1/4*": [64, 105, 117, 122, 151, 160, 169, 174, 195, 236, 275, 280, 286, 293, 300, 301, 311, 333, 340, 373, 399, 451, 468, 471, 489, 493, 494, 504, 511, 541, 593, 631, 726, 738, 778, 788], "ζ = 1/2": [97, 97, 129, 129, 176, 176, 204, 204, 230, 230, 261, 261, 281, 281, 306, 306, 325, 325, 373, 373, 416, 416, 469, 469, 494, 494, 501, 501, 529, 529, 603, 603, 754, 754, 773, 773]}, "(0, 0, ζ)": {"ζ = 0": [0, 0, 0, 126, 129, 129, 178, 190, 190, 226, 253, 253, 271, 296, 299, 321, 321, 336, 336, 351, 405, 463, 463, 477, 484, 484, 494, 494, 518, 548, 589, 661, 713, 713, 774, 798], "ζ = 1/2*": [70, 70, 129, 129, 186, 189, 193, 228, 228, 232, 241, 260, 260, 287, 290, 290, 300, 353, 353, 386, 402, 433, 433, 457, 457, 483, 510, 510, 522, 537, 605, 634, 720, 720, 771, 791], "ζ = 1": [59, 59, 135, 135, 170, 170, 205, 205, 252, 252, 260, 260, 286, 286, 302, 302, 317, 317, 371, 371, 452, 452, 459, 459, 468, 468, 491, 491, 537, 537, 614, 614, 712, 712, 787, 787]}}, "density_of_states": {"bin_width_cm-1": 40, "percent_of_modes": [0, 2, 5, 6, 8, 7, 8, 11, 6, 5, 3, 8, 11, 4, 2, 4, 0, 1, 5, 6]}, "mean_frequency_cm-1": 382, "mean_frequency_by_element_cm-1": {"Ru": 246, "Nb": 217, "O": 457}, "debye_temperature_of_the_mean_frequency_K": 733, "widest_gap_cm-1": 51, "branch_groups": [{"branches": 30, "range_cm-1": [0, 548], "kinetic_energy_percent": {"O": 61, "Nb": 20, "Ru": 19}}, {"branches": 2, "range_cm-1": [589, 661], "kinetic_energy_percent": {"O": 96}}, {"branches": 2, "range_cm-1": [712, 755], "kinetic_energy_percent": {"O": 94}}, {"branches": 2, "range_cm-1": [767, 798], "kinetic_energy_percent": {"O": 96}}], "zero_point_energy_meV_per_atom": 71.1, "vibrational_free_energy_meV_per_atom": {"50 K": 71, "100 K": 70, "200 K": 63, "298 K": 49, "600 K": -30, "1000 K": -189}, "vibrational_entropy_J_per_K_mol_atoms": {"50 K": 0.7, "100 K": 3.4, "200 K": 10.5, "298 K": 17.1, "600 K": 31.9, "1000 K": 44.0}, "isochoric_heat_capacity_J_per_K_mol_atoms": {"50 K": 1.9, "100 K": 6.5, "200 K": 14.3, "298 K": 18.6, "600 K": 22.9, "1000 K": 24.2}, "isochoric_specific_heat_at_298_K_J_per_g_K": 0.432, "mean_on_site_force_constant_N_per_m": {"Ru": 452, "Nb": 343, "O": 227}, "rms_displacement_along_one_axis_at_298_K_Å": {"Ru": 0.053, "Nb": 0.065, "O": 0.073}, "rms_displacement_along_one_axis_at_0_K_Å": {"Ru": 0.029, "Nb": 0.034, "O": 0.053}, "rms_displacement_by_axis_at_298_K_Å": {"Ru": {"c": 0.053, "perpendicular to c": 0.053}, "Nb": {"c": 0.06, "perpendicular to c": 0.067}, "O": {"c": 0.066, "perpendicular to c": 0.076}}}, "ground_state": {"method": "r²SCAN", "program": "dft", "energy_above_hull_meV_per_atom": 18, "magnetic_order": "ferromagnetic"}, "notes_on_the_results": {"notes": ["The zone's boundary is listed only where a wave doubles the cell. The softest mode there has 74% of its kinetic energy on Nb and 20% on Ru, and moves the atoms mostly perpendicular to c. Nb moves furthest.", "It's calculated as a metal, without LO–TO splitting, so if the real crystal has a gap, the top of each band of modes may be too low.", "The forces are those of its calculated ferromagnetic order at 0 K.", "The remaining notes are on the crystal's structure and ground state.", "The ground state leaves out spin–orbit coupling, which is strong on Ru, and can change or remove the moments, and with them the order and any gap."]}, "run_times": {"this_property": ["r²SCAN single point, 50 runs (spin-polarised): from 11 s (12 atoms, 768 k-points) to 4.3 min (24 atoms, 384 k-points) on 16 vCPUs, summing to 93 min.", "phonopy, phonon spectrum and thermal properties from given force constants (12 atoms): 2 s on 4 vCPUs (AMD EPYC).", "phonopy, phonon density of states from given force constants (12 atoms): 2 s on 4 vCPUs (AMD EPYC).", "phonopy, phonon dispersion from given force constants (12 atoms): 1 s on 4 vCPUs (AMD EPYC).", "Together these used 25 vCPU-hours."]}}